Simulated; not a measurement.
{"formula": "AlBr3", "space_group": "P2_1/c", "property": "an error bar on a formation energy", "method": {"name": "BEEF-vdW's ensemble, starting from the crystal as relaxed in r²SCAN+rVV10", "program": "VASP 6.6.1", "settings": {"compare": "elements"}, "run_in": "BEEF-vdW", "as_run": ["Energies in BEEF-vdW, by VASP. Each spread is one standard deviation over its ensemble of functionals, with the structures and densities held.", "The crystal was relaxed again in BEEF-vdW, and its volume grew by 20.0%."], "by_quantity": ["formation energy: BEEF-vdW, with its ensemble's spread"], "in_general": "The crystal, its elements and competing phases are relaxed in BEEF-vdW, which has an ensemble of variants (Wellendorff et al., 2012). All variants are GGAs with the same dispersion, so their spread misses shared errors. Of our 124 nonmagnetic compounds, 65% had a measured enthalpy within one spread. BEEF-vdW's formation enthalpies averaged 0.18 eV per atom too shallow for insulators, 0.12 for carbides, nitrides and borides, and about right for intermetallics. VASP gives the energies, their parts, forces and stresses, and ASE makes the ensemble's members from the parts. Our own scripts step the structures to their minima, take differences between phases, and work out the members' spread and shares."}, "notes": ["Energies in BEEF-vdW, by VASP. Each spread is one standard deviation over its ensemble of functionals, with the structures and densities held.", "It wasn't set against any competing phase."], "caution": "Some of these results are doubtful; see the notes after them.", "values": {"formation_energy_in_BEEF-vdW_in_eV_per_atom": "-1.138 (relaxed again to an a axis 7% longer than its ground state's)", "spread_of_the_formation_energy_over_BEEF-vdW's_ensemble_in_eV_per_atom": "0.12 (relaxed again to an a axis 7% longer than its ground state's)"}, "structure": {"cell": {"a": 7.436, "b": 6.894, "c": 10.069, "beta": 96.84}, "sites": [["Al", "4e", 0.2012, 0.0952, 0.0494], ["Br", "4e", 0.0784, 0.5713, 0.3475], ["Br", "4e", 0.251, 0.0923, 0.5058], ["Br", "4e", 0.4116, 0.5874, 0.6693]], "relaxed_in": "r²SCAN+rVV10", "starting_structure": "a measured one from the Crystallography Open Database"}, "notes_on_the_results": {"notes": ["The crystal was relaxed again in BEEF-vdW, and its volume grew by 20.0%.", "Formation energy: −1.138 eV per atom, with a spread of 0.120, from fcc Al (space group Fm-3m) and solid Br₂ (space group Cmce).", "In BEEF-vdW the crystal relaxed again to an a axis 7% longer than its ground state's. So a difference from a value for the ground state's structure may be partly the structure's."], "on_the_method": {"uncertainty_of_the_calculation": {"formation energy": "0.12 eV per atom"}}}, "run_times": {"this_calculation": ["VASP, BEEF-vdW single point (16 atoms, 12 k-points, light settings): 27 s on 32 vCPUs (AMD EPYC).", "The learned potential PET-OMat, finite-difference Hessian to precondition DFT's relaxation, 3 runs (16 atoms): 8 s each on 4 vCPUs (Intel Xeon), summing to 24 s.", "VASP, BEEF-vdW relaxation, 3 runs (16 atoms): from 1.8 min (8 k-points, 3 steps) to 3.9 min (12 k-points, 7 steps) on 32 vCPUs (AMD EPYC), summing to 9.2 min.", "VASP, BEEF-vdW single point with its error ensemble (16 atoms, 36 k-points): 72 s on 32 vCPUs (AMD EPYC).", "VASP, BEEF-vdW single point with its error ensemble, 2 runs: 16 s (1 atom, 19×19×19 k-mesh) and 30 s (4 atoms, 144 k-points) on 16 vCPUs (AMD EPYC).", "Together these used 6.0 vCPU-hours."]}}